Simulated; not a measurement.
{"formula": "Cs2ZrSb2", "space_group": "Ibam", "property": "spin–orbit splittings at the band edges", "method": {"name": "r²SCAN with spin–orbit coupling", "program": "dft", "known_error": "In our tests on 11 semiconductors with no atom heavier than tellurium, r²SCAN's split-off energies were typically 5% under the measured ones (in Carrier and Wei, arXiv:cond-mat/0403409), while its gaps are usually too narrow, and its spin splittings have had only one test against measurement (Sakano et al., arXiv:1205.3005)."}, "notes": ["The bands, and so the gap, were made self-consistent with spin–orbit coupling, with no atom moved.", "The crystal has an inversion, which with time reversal keeps every level twofold, so no band's spins are split.", "Coordinates of k are in the reciprocal axes of the conventional cell.", "The remaining notes are on the crystal's structure and ground state.", "Without spin–orbit coupling, a narrow gap in r²SCAN+rVV10 of a compound of Sb, Te, Hg or Tl can be too wide as well as too narrow."], "structure": {"cell": {"a": 8.227, "b": 15.456, "c": 7.338}, "sites": [["Cs", "8j", 0.1497, 0.3485, 0], ["Zr", "4a", 0, 0, 0.25], ["Sb", "8j", 0.182, 0.0992, 0]], "relaxed_in": "r²SCAN+rVV10", "starting_structure": "a guess, made by putting other elements into another crystal's structure, and relaxing or resizing it with learned potentials"}, "values": {"r²SCAN_gap_without_the_coupling_eV": 0.58, "r²SCAN_gap_with_the_coupling_eV": 0.57, "valence_top_at": "near k = (0.02, 0.97, 0)", "conduction_bottom_at": "near k = (0.54, 0.13, 0)", "valence_spin_splitting_meV": 0, "valence_spin_splitting_coefficient_α_eV_Å": 0, "conduction_spin_splitting_meV": 0, "conduction_spin_splitting_coefficient_α_eV_Å": 0}, "ground_state": {"method": "r²SCAN+rVV10", "program": "dft", "energy_above_hull_meV_per_atom": 28, "magnetic_order": "none"}, "notes_on_the_results": {"notes": ["Without the coupling, neither edge is a threefold level that lies clear of the other bands, so no split-off energy is given."]}, "run_times": {"this_property": ["r²SCAN single point, 2 runs (10 atoms): 11 s (3×3×3 k-mesh) and 23 s (75 k-points) on 4 vCPUs (Intel Xeon).", "r²SCAN single point with band energies (10 atoms, 48 k-points, bands at 56 k-points): 17 s on 16 vCPUs (Intel Xeon).", "r²SCAN single point with band energies (10 atoms, 48 k-points, bands at 18 k-points): 28 s on 4 vCPUs (Intel Xeon).", "r²SCAN+SOC single point with band energies (10 atoms, 32 k-points, with a search for the band edges over many further k-points): 18 s on 16 vCPUs (Intel Xeon).", "Together these used 13 vCPU-minutes."]}}